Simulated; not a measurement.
{"formula": "PdSnF6", "space_group": "P-31c", "property": "orbital make-up of the electronic states", "method": {"name": "r²SCAN, with Löwdin's projections of the states", "program": "our DFT code", "known_error": "In our tests on 61 crystals, our DFT code and VASP agreed within 0.05 eV on a centre and 1 point on a share nine times in ten, but another choice of orbitals often changes a share by 10 to 60% of itself, and typically moves a centre by 0.1 eV, or by 0.3 for an early metal's d and 0.7 for a metal's p."}, "notes": ["Our DFT code projects the states on free atoms' orbitals, made orthogonal by Löwdin's method, and our own script averages over energy, so counts and shares are approximate.", "A shell's centre is the mean energy of the middle 80% of its filled states, over all its element's atoms, and its marks are the means around their 10% and 90% points. Its count includes its share of the bonds, so a formally empty shell has one too.", "What a shell has below the lowest energy that is counted, as in the 2s bands of N, O and F, is left out, so its count can be short.", "Energies are from the valence-band top, and states are counted down to −12 eV, or −17 for Sn 5s. A shell may have gaps between its marks, so its centre is a mean and needn't be a level. Weight in a distant band can pull a mark far out, and the centre too.", "The shares of the highest filled and the lowest empty state are means over any states that are degenerate with them. Those within 0.3 eV can differ, since a flatter band nearby can outweigh that state.", "The rest of the states lies in shells that aren't named, such as most elements' outer s, or in no orbital, as between the atoms. Most metals' empty p shells aren't projected on, so their neighbours' counts and shares take in part of that weight.", "These states are calculated without spin–orbit coupling, which would split Sn 5p.", "The remaining notes are on the crystal's structure and ground state.", "r²SCAN can choose the wrong magnetic order, or give one to a crystal that really has none."], "caution": "The crystal's structure or ground state is in some doubt; see the notes after the results.", "structure": {"cell": {"a": 5.083, "c": 9.83}, "sites": [["Pd", "2c", "1/3", "2/3", 0.25], ["Sn", "2b", 0, 0, 0], ["F", "12i", -0.0005, 0.3159, 0.1173]], "relaxed_in": "r²SCAN", "starting_structure": "a calculated one from the Alexandria database"}, "values": {"filled_shells": {"Pd 4d": {"electrons_per_atom": 8.2, "centre_eV": -1.2, "lower_mark_eV": -4.5, "upper_mark_eV": -0.1}, "Sn 5s": {"electrons_per_atom": 0.5, "centre_eV": -7.32, "lower_mark_eV": -7.4, "upper_mark_eV": -5.7}, "Sn 5p": {"electrons_per_atom": 0.6, "centre_eV": -4.89, "lower_mark_eV": -5.6, "upper_mark_eV": -2.7}, "F 2p": {"electrons_per_atom": 5.6, "centre_eV": -3.37, "lower_mark_eV": -5.5, "upper_mark_eV": -2.0}}, "shares_within_0.3_eV_of_the_valence_band_top_percent": {"Pd 4d": 71, "F 2p": 26, "the rest": 2}, "shares_within_0.3_eV_of_the_conduction_band_bottom_percent": {"Pd 4d": 77, "F 2p": 17, "Sn 5s": 2, "Sn 5p": 1, "the rest": 4}, "shares_of_the_highest_filled_state_percent": {"Pd 4d": 60, "F 2p": 36, "the rest": 3}, "shares_of_the_lowest_empty_state_percent": {"Pd 4d": 75, "F 2p": 16, "Sn 5s": 4, "the rest": 5}}, "ground_state": {"method": "r²SCAN", "program": "our DFT code", "energy_above_hull_meV_per_atom": 6, "magnetic_order": "antiferromagnetic"}, "notes_on_the_results": {"notes": ["The remaining notes are on the crystal's structure and ground state.", "The crystal lies 6 meV per atom above another structure of this formula, one built by analogy with a form of NiSnF₆, in space group R-3.", "Without a U, the gap in r²SCAN of a compound with moments on an open d shell can be several times too narrow."]}, "run_times": {"this_property": ["Our DFT code, r²SCAN single point with density of states (16 atoms, 108 k-points, 1,014-point k-mesh for the density of states, spin-polarised): 89 s on 16 vCPUs (AMD EPYC)."]}}